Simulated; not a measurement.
{"formula": "Mn2Te3", "space_group": "P6_3/mcm", "property": "relaxed structure and formation energy", "method": {"name": "r²SCAN", "program": "dft", "known_error": "On magnetic metals in our tests, it missed measured formation enthalpies by 0.08 eV per atom and volumes by 2% on average. Its competing phases and elements may have used any of our builds. Put on one zero, their energies agreed within 0.13 meV per atom in nine of ten, but about one magnetic run in fifty ended in another state."}, "notes": ["A learned potential took the relaxation's first steps, and DFT finished it. No distortion of lower symmetry was looked for, except any that an order of spins or orbitals brings, so the crystal may be unstable against one.", "The values with spin–orbit coupling rest on a further run, with no atom moved and the spins started along c. All the others leave it out.", "The hull is built from a list of measured and predicted phases of these elements, in the same method. Most of those were relaxed by a learned potential and then loosely by DFT, which in a few left the potential's cell as it was.", "In our tests the cohesive energies of 22 transition metals missed by 0.4 eV per atom on average, and a compound carries its elements' errors in proportion.", "The states at the Fermi level are averaged over about 0.1 eV.", "r²SCAN can give a metal moments that are too large, or that the real one lacks, and can choose the wrong order.", "r²SCAN's large moments on Mn made several metals' volumes over 5% too large in our tests."], "values": {"formation_energy_eV_per_atom": -0.412, "energy_above_hull_meV_per_atom": 74, "cohesive_energy_eV_per_atom": 3.07, "band_gap_eV": 0.0, "states_at_fermi_level_per_eV_per_atom": 0.31, "unenhanced_sommerfeld_coefficient_mJ_per_K2_per_mol_of_atoms": 0.74, "density_g_per_cm3": 6.3, "volume_Å3_per_atom": 25.96, "magnetic_order": "ferromagnetic", "kind_of_order_is_decided_in_this_method": true, "net_moment_μB_per_formula_unit": 8.02, "formation_energy_with_spin_orbit_eV_per_atom": -0.411, "band_gap_with_spin_orbit_eV": 0.0, "states_at_fermi_level_with_spin_orbit_per_eV_per_atom": 0.33, "dimensions_of_bonding": 3, "is_polar": false, "nearest_neighbours_Å": {"Mn–Te": 2.82}, "neighbours": {"Mn": "6 Te at 2.82 Å and 2 Mn at 3.14 Å [MnTe₆ octahedron, angles 86 to 92°]", "Te": "4 Mn at 2.82 Å"}, "lowest_mixture_of_other_formulas": [{"formula": "MnTe", "space_group": "P4/nmm", "share_of_atoms": 0.8, "formation_energy_eV_per_atom": -0.607, "structure_is_from": "our own calculations"}, {"formula": "Te", "share_of_atoms": 0.2}], "energy_above_that_mixture_meV_per_atom": 74}, "structure": {"cell": {"a": 6.914, "c": 6.271}, "sites": [["Mn", "4d", "1/3", "2/3", 0], ["Te", "6g", 0.3212, 0, 0.25]], "relaxed_in": "r²SCAN", "before_relaxation": {"source": "a calculated one from the Alexandria database", "space_group": "P6_3/mcm", "cell": {"a": 6.91, "c": 5.825}, "sites": [["Mn", "4d", "1/3", "2/3", 0], ["Te", "6g", 0.3183, 0, 0.25]]}}, "notes_on_the_results": {"notes": ["Through its 6 Te, Mn shares faces with 2 Mn, edges with 3 Mn, and corners with 6 Mn (Mn–Te–Mn 128°).", "The formation energy is relative to antiferromagnetic δ-Mn (lower in r²SCAN than its usual form) and trigonal Te.", "Another structure of this formula, one built by analogy with a form of Cr₂Te₃, in space group P-31c, lies 44 meV per atom below the crystal. That structure has a formation energy of −0.456 eV per atom and 26.7 Å³ per atom, and is listed with 20 atoms in its primitive cell. On its own mesh of k-points, that structure's gap is zero in r²SCAN (a full calculation may find another magnetic order, and a gap that differs by about 1 eV).", "The MnTe in the mixture lies 49 meV per atom below its usual form, which is in space group P6_3/mmc (COD 1537607)."]}, "run_times": {"relaxation_and_ground_state": ["The learned potential PET-OMat, first guess at the structure, which DFT may not use (10 atoms): 10 s on 4 vCPUs (Intel Xeon).", "r²SCAN single point, 14 runs (spin-polarised): from 17 s (10 atoms, 4×4×4 k-mesh) to 52 s (10 atoms, 392 k-points) on 4 vCPUs (Intel Xeon), summing to 7.5 min.", "r²SCAN single point, 7 runs (spin-polarised): from 11 s (10 atoms, 392 k-points) to 28 s (20 atoms, 108 k-points, light settings) on 16 vCPUs, summing to 2.1 min.", "r²SCAN relaxation, 3 runs (10 atoms, spin-polarised): from 10 s (392 k-points, 4 steps) to 20 s (6×6×6 k-mesh, 5 steps) on 16 vCPUs, summing to 42 s.", "r²SCAN single point with band energies (10 atoms, 392 k-points, bands at 102 k-points, spin-polarised): 12 s on 16 vCPUs (AMD EPYC).", "r²SCAN single point with density of states (10 atoms, 5×5×5 k-mesh, 10×10×10 k-mesh for the density of states, spin-polarised): 14 s on 16 vCPUs (Intel Xeon).", "r²SCAN+SOC single point with density of states (10 atoms, 5×5×5 k-mesh, 10×10×10 k-mesh for the density of states): 52 s on 16 vCPUs (Intel Xeon).", "Together these used 96 vCPU-minutes."]}}